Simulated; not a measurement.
{"formula": "Sr4Zr3TiO12", "space_group": "P-1", "property": "electronic permittivity and Born charges", "method": {"name": "HSE06 perturbation theory, with the ions held, on the structure from r²SCAN", "program": "dft", "known_error": "In our tests of HSE06 on 19 crystals without moments, the electronic permittivity was typically 2% from the measured one, and at worst 35% too low."}, "notes": ["The indices and the reflectance, at normal incidence, hold well below the gap and above the vibrations, and the polarisability is by Clausius and Mossotti's relation. A single permittivity is a mean over directions, and the single index and the reflectance follow from the mean electronic permittivity. The principal indices are listed lowest first, and the birefringence is their spread.", "Tensors have x along a and y in the plane of a and b, and a Born tensor is that of the atom at its site's listed position, with a row for each direction of the field. An element's sites are numbered in the structure's order.", "The structure's stability wasn't tested in HSE06.", "The remaining notes are on the crystal's structure and ground state.", "In a wide-gap oxide of Ti, V, Nb, Ta, Mo or W, the gap in r²SCAN is typically 0 to 15% below the measured edge of absorption, by our tests."], "caution": "Some of these results are doubtful; see the notes after them.", "structure": {"cell": {"a": 5.736, "b": 5.742, "c": 8.138, "alpha": 89.94, "beta": 89.97, "gamma": 89.94}, "sites": [["Sr", "2i", 0.0022, 0.4805, 0.7416], ["Sr", "2i", 0.4975, 0.9778, 0.7421], ["Zr", "1a", 0, 0, 0], ["Zr", "1b", 0, 0, 0.5], ["Zr", "1e", 0.5, 0.5, 0], ["Ti", "1h", 0.5, 0.5, 0.5], ["O", "2i", 0.0636, 0.9849, 0.2511], ["O", "2i", 0.2023, 0.7017, 0.9663], ["O", "2i", 0.2417, 0.7264, 0.5309], ["O", "2i", 0.2735, 0.241, 0.5287], ["O", "2i", 0.2985, 0.2022, 0.9694], ["O", "2i", 0.4424, 0.4916, 0.2592]], "relaxed_in": "r²SCAN", "starting_structure": "a calculated one from the Materials Project"}, "values": {"electronic_permittivity": 4.25, "refractive_index": 2.06, "principal_refractive_indices": [2.053, 2.063, 2.067], "birefringence": 0.014, "reflectance_below_the_gap": 0.12, "electronic_polarisability_Å3_per_formula_unit": 33.3, "electronic_permittivity_tensor": [[4.27, 0.01, 0], [0.01, 4.23, 0.02], [0, 0.02, 4.25]], "born_charges_e": [{"site": "Sr1", "mean": 2.49, "tensor": [[2.61, 0.13, 0.01], [0.13, 2.38, 0.03], [0.03, 0.03, 2.49]]}, {"site": "Sr2", "mean": 2.49, "tensor": [[2.44, -0.1, -0.01], [-0.11, 2.54, 0.05], [-0.02, 0.05, 2.49]]}, {"site": "Zr1", "mean": 5.83, "tensor": [[5.85, -0.36, -0.35], [0.32, 5.78, 0.01], [0.3, -0.05, 5.86]]}, {"site": "Zr2", "mean": 6.04, "tensor": [[6.22, -0.18, 0.34], [0.14, 6.14, 0.08], [-0.42, 0.14, 5.75]]}, {"site": "Zr3", "mean": 5.92, "tensor": [[5.81, 0.36, 0.45], [-0.29, 5.78, -0.01], [-0.24, -0.03, 6.19]]}, {"site": "Ti", "mean": 6.17, "tensor": [[6.21, 0.16, -0.32], [-0.09, 6.13, 0.11], [0.32, 0.11, 6.16]]}, {"site": "O1", "mean": -2.81, "tensor": [[-2.0, 0, -0.01], [-0.06, -1.85, 0.01], [0, -0.02, -4.58]]}, {"site": "O2", "mean": -2.79, "tensor": [[-3.2, 1.3, -0.04], [1.33, -3.19, -0.09], [-0.05, -0.09, -1.99]]}, {"site": "O3", "mean": -2.86, "tensor": [[-3.43, 1.48, 0.01], [1.5, -3.38, -0.02], [0.01, -0.01, -1.78]]}, {"site": "O4", "mean": -2.86, "tensor": [[-3.38, -1.48, 0.03], [-1.52, -3.43, 0.03], [0.06, 0.06, -1.78]]}, {"site": "O5", "mean": -2.79, "tensor": [[-3.18, -1.32, 0.03], [-1.34, -3.22, -0.09], [0.05, -0.08, -1.98]]}, {"site": "O6", "mean": -2.84, "tensor": [[-1.91, -0.01, -0.08], [0.05, -1.77, -0.01], [-0.07, -0.03, -4.85]]}]}, "ground_state": {"method": "r²SCAN", "program": "dft", "energy_above_hull_meV_per_atom": 14, "magnetic_order": "none"}, "notes_on_the_results": {"notes": ["Those differ slightly, which adds to the error of any difference between the runs, and can by itself fail a check.", "The field's k-mesh was a little too coarse. So HSE06's response is corrected by two thirds of the change that r²SCAN shows from that mesh to a converged one, since HSE06's electronic permittivity changed by about that share in our tests. Uncorrected, the mean electronic permittivity is 4.17."]}, "run_times": {"this_property": ["HSE06 single point (20 atoms, 8 k-points): 11 s on 16 vCPUs (Intel Xeon).", "HSE06 DFPT permittivity and Born charges with their ground state (20 atoms, 8 k-points): 2.5 min on 16 vCPUs (AMD EPYC).", "r²SCAN DFPT permittivity and Born charges with their ground state (20 atoms, 8 k-points): 36 s on 16 vCPUs (Intel Xeon).", "r²SCAN DFPT permittivity and Born charges with their ground state (20 atoms, 36 k-points, further k-points of its own for the field's response): 29 s on 16 vCPUs (AMD EPYC).", "Together these used 60 vCPU-minutes."]}}